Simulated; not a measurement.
{"formula": "Sr3GeO5", "space_group": "I4cm", "property": "electric field gradients and quadrupole couplings", "method": {"name": "r²SCAN", "program": "dft", "known_error": "In our tests on 74 crystals, 83 quadrupole couplings of various elements lay typically 10% from the measured ones, and within 25% four times in five, though small ones can be far off."}, "notes": ["The gradients are for atoms at rest. Vzz is the tensor's principal value of largest size. A coupling is the size of eQVzz/h, for the isotope's tabulated quadrupole moment Q (Stone, IAEA, INDC(NDS)-0833, 2021). A site's number counts its element's sites in the structure's order.", "The remaining notes are on the crystal's structure and ground state.", "The gap in r²SCAN is typically 20 to 30% too narrow, by our tests."], "caution": "The crystal's structure or ground state is in some doubt; see the notes after the results.", "values": {"sites": {"Sr1": {"Vzz_1e21_V_per_m2": -4.73, "asymmetry": 0.0, "isotope": "87Sr", "quadrupole_coupling_size_MHz": 34.9, "highest_NQR_line_MHz": 5.81}, "Sr2": {"Vzz_1e21_V_per_m2": -9.02, "asymmetry": 0.11, "isotope": "87Sr", "quadrupole_coupling_size_MHz": 66.5, "highest_NQR_line_MHz": 11.1}, "Ge": {"Vzz_1e21_V_per_m2": -3.4, "asymmetry": 0.02, "isotope": "73Ge", "quadrupole_coupling_size_MHz": 16.1, "highest_NQR_line_MHz": 2.68}, "O1": {"Vzz_1e21_V_per_m2": 2.07, "asymmetry": 0.0, "Vzz_axis": "along c (towards a neighbouring Sr)", "isotope": "17O", "quadrupole_coupling_size_MHz": 1.28, "highest_NQR_line_MHz": 0.384}, "O2": {"Vzz_1e21_V_per_m2": 7.46, "asymmetry": 0.2, "Vzz_axis": "towards a neighbouring Ge", "isotope": "17O", "quadrupole_coupling_size_MHz": 4.62, "highest_NQR_line_MHz": 1.37}, "O3": {"Vzz_1e21_V_per_m2": 7.34, "asymmetry": 0.23, "Vzz_axis": "towards a neighbouring Ge", "isotope": "17O", "quadrupole_coupling_size_MHz": 4.55, "highest_NQR_line_MHz": 1.35}}}, "structure": {"cell": {"a": 6.878, "c": 11.27}, "sites": [["Sr", "4a", 0, 0, 0], ["Sr", "8c", 0.1804, 0.6804, 0.2411], ["Ge", "4b", 0.5, 0, 0.4899], ["O", "4a", 0, 0, 0.2303], ["O", "8c", 0.1406, 0.6406, 0.5869], ["O", "8c", 0.1407, 0.6407, 0.8928]], "relaxed_in": "r²SCAN", "starting_structure": "a calculated one from the Materials Project"}, "ground_state": {"method": "r²SCAN", "program": "dft", "energy_above_hull_meV_per_atom": 24, "magnetic_order": "none"}, "notes_on_the_results": {"notes": ["By Löwdin's projections, O1's p orbital along the axis of Vzz holds 1.66 electrons, and the two across it 1.69 each on average; O2's p orbital along the axis of Vzz holds 1.54 electrons, and the two across it 1.74 each on average; O3's p orbital along the axis of Vzz holds 1.54 electrons, and the two across it 1.74 each on average. These counts move charge from anions to cations, so they compare only between sites with like neighbours, and to about 0.03 electron. In our tests an imbalance of under 0.2 electron followed the gradient poorly.", "The remaining notes are on the crystal's structure and ground state.", "Another structure of this formula, one from the Materials Project in space group P4/ncc, lies 18 meV per atom below the crystal."]}, "run_times": {"this_property": ["r²SCAN single point with electric field gradients (18 atoms, 144 k-points): 14 s on 4 vCPUs (AMD EPYC).", "r²SCAN single point (18 atoms, 144 k-points): 21 s on 4 vCPUs (AMD EPYC).", "Together these used 2.3 vCPU-minutes."]}}